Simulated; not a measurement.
{"step": "Mo(PhEt)2* → Mo(cyclo[C(CHCH3)CHCHCHCHCH])(PhEt)* + H*", "covered_by": "O*, 16 in the cell, or 9.1 a nm²", "abbreviations": {"PhEt": "ethylbenzene, C8H10"}, "face": "Mo(110)", "about": "Part of a network of reactions for the thermal atomic layer deposition of Mo on itself. The slab was cut from the crystal at rev-vdW-DF2's lattice (a = 3.149 Å), and is 6.7 Å thick, with its lowest 50% of atoms held. In rev-vdW-DF2's tests of this slab with Cl, CO and an adatom, a finer k-mesh than the energies' moved an energy of adsorption by up to 0.03 eV (1.5%), a wider cell (where the site was the same) by 0.02 eV (0.8%), and more held layers by 0.02 eV (0.9%), where the percentages are of those energies' mean size. ", "method": "Plane-wave PAW DFT in our DFT code. rev-vdW-DF2 made the structures and vibrations, from starts that learned potentials proposed, and r²SCAN+rVV10, optB88-vdW and RPBE are single points on those structures. optB88-vdW is close kin to rev-vdW-DF2, so their agreement shows little. RPBE has no dispersion, so it binds large fragments too weakly, to the slab and to each other. A star marks what is adsorbed. Energies are electronic, with no zero-point energy unless they say so. PET-MAD ran with D3 dispersion. The slab is Mo100, with its lowest 50 atoms held, in a cell of 1.75 nm² by 27.5 Å, with a dipole correction. Its k-mesh is 2×2 shifted for structures and 3×3 for energies, which are extrapolated from a Gaussian smearing of 0.2 eV. Each energy had a search for lower electronic states. rev-vdW-DF2's also tested for a magnet, and the other methods have spin only where it found one. In a bond or a structure the slab's atoms are marked (s) and the layer's (l), and z is from the slab's highest atom under the layer alone. Atoms count as bonded within 1.22 times the sum of their covalent radii plus 0.1 Å, and hollows of different stacking aren't told apart. Wavenumbers are with the slab held still, so by the reduced mass the stretch of a bond to one of its atoms is too low, by up to about half where that atom is much the lighter. The layer is held still too, so the stretch of a heavy atom's bond to one of its light atoms can be several times too low. The layer's copies are spectators, and whatever the equation names is added to them. Every structure has that same count, which stay whole on the slab but are arranged anew, and its energy is taken against the layer alone, as its own search arranged it, which needn't be the lowest way. What is added can squeeze the spectators into the rest of a small cell, which can cost more than on a wide face at this coverage. Only a metal atom that is added, bare or in a complex, may bond to spectators, and not if one of its ligands is their like. Any other bond to one counts as another species, and so as another step. Whether such a layer would form, or last at a process's temperature, isn't tested here. Each reactant and product is at its lowest found, in a cell of its own with the whole layer. But Mo(PhEt)2* was sought by landing the free molecule, so a lower form may lie behind a barrier. A path may pass through such a form, and the values still count from the given one.", "the_layer_alone_in_rev-vdW-DF2": {"copies_by_their_bonds": {"O to 3 Mo": 15, "O to 4 Mo": 1}}, "search": "The learned potential PET-MAD began 18 scans and 40 guesses with the bonds half made, tried tops in 64 further arrangements of the spectators, and refined the lowest. DFT tried 3 of its lowest paths, and a lower one may exist. Moves between sites, of the spectators too, are taken to be faster than the step.", "known_errors": ["Against 15 barriers of small molecules on Ru, Rh, Ir and NiAl, derived from measurements (three are those of functionals that match molecular beams, one of them RPBE), the mean absolute error was 0.41 eV (46% of the mean size) in rev-vdW-DF2, 0.50 (55%) in r²SCAN+rVV10, 0.35 (39%) in optB88-vdW and 0.16 (18%) in RPBE. On average rev-vdW-DF2 put the 7 from the gas 0.56 eV (77%) too low, the 5 splittings on the surface 0.29 eV (31%) too low and the 3 recombinations 0.28 eV (22%) too high. In rev-vdW-DF2, 29 differences between them of over 0.2 eV (0.87 on average) were 58% off, and 86% had the right sign. So rev-vdW-DF2 missed our pass mark (0.2 eV and 25%, with differences under 50% off and 85% right in sign). RPBE met it. Trends between faces are barely tested. No measured case had a halogen, a precursor or a large ligand, or was on Mo or a silicide.", "In all 26 whole reactions that were checked against tabulated enthalpies (of metal halides, carbonyls and RuO₄), all four methods put the way from the gaseous precursor to the film too far uphill, by a mean 1.6 to 1.9 eV a molecule (47% to 57% of the mean size). Their spread doesn't show this error, and how it's shared among the steps is unknown.", "That check is of clean faces. Among spectators only two values were checked, water's binding among O on Ru and CO's barrier to burning among O on Rh (with 0.44 of a layer, against the measured 0.5), and the mean absolute error was 0.18 eV (20% of the mean size) in rev-vdW-DF2, 0.33 (37%) in r²SCAN+rVV10, 0.18 (21%) in optB88-vdW and 0.27 (30%) in RPBE. These are too few for a pass.", "A lower arrangement may exist. A fragment that is no step's reactant has seldom had such a start.", "Of 161 random states and tops on covered faces, a search twice as long from another seed found one lower by over 0.1 eV for 29 (18%), by 1.12 eV at most, and only a higher one for 25. It found one for 1 of the 2 that had none.", "In 14 random cases with no spin in the narrower cells, VASP's r²SCAN+rVV10 gave the saddles' heights over their two ends within 0.008 eV of this program's on average (1.0% of their mean size), and 0.04 eV at worst."], "outcome": "The top is a saddle that was converged on DFT's forces, with a negative curvature along its mode. DFT relaxations from its two sides gave the structures before and after it. Those could stop at 0.05 eV/Å, so either may be a shelf and no true minimum.", "top_above_the_reactants_eV": {"covered": {"rev-vdW-DF2": 0.7, "r²SCAN+rVV10": 0.76, "optB88-vdW": 1.1, "RPBE": 2.13, "range": "1.43 eV, 122% of their mean size (0.40 eV without RPBE)"}, "clean": {"rev-vdW-DF2": 0.38, "r²SCAN+rVV10": 0.4, "optB88-vdW": 0.44, "RPBE": 0.46}}, "top_above_the_free_molecule_eV": {"covered": {"rev-vdW-DF2": -1.06, "r²SCAN+rVV10": -1.29, "optB88-vdW": -0.98, "RPBE": 1.83, "range": "3.12 eV, 242% of their mean size (0.31 eV without RPBE)", "signs": "differ, but only by RPBE's"}, "clean": {"rev-vdW-DF2": -1.82, "r²SCAN+rVV10": -2.12, "optB88-vdW": -1.66, "RPBE": 0.68}}, "top_above_the_products_eV": {"covered": {"rev-vdW-DF2": 2.43, "r²SCAN+rVV10": 2.7, "optB88-vdW": 2.34, "RPBE": 1.4, "range": "1.30 eV, 59% of their mean size (0.36 eV without RPBE)"}, "clean": {"rev-vdW-DF2": 3.91, "r²SCAN+rVV10": 4.26, "optB88-vdW": 3.65, "RPBE": 2.64}}, "reaction_energy_eV": {"covered": {"rev-vdW-DF2": -1.73, "r²SCAN+rVV10": -1.94, "optB88-vdW": -1.24, "RPBE": 0.73, "range": "2.67 eV, 189% of their mean size (0.70 eV without RPBE)", "signs": "differ, but only by RPBE's"}, "clean": {"rev-vdW-DF2": -3.53, "r²SCAN+rVV10": -3.86, "optB88-vdW": -3.21, "RPBE": -2.18}}, "rise_of_the_top_from_the_clean_face_eV": {"rev-vdW-DF2": 0.76, "r²SCAN+rVV10": 0.83, "optB88-vdW": 0.68, "RPBE": 1.16, "range": "0.48 eV, 56% of their mean size (0.15 eV without RPBE)", "signs": "agree"}, "rates": {"about": "By transition-state theory, at kT/h over the highest in free energy of the top and the two sides, with no tunnelling, diffusion or count of equivalent paths. Where two fragments meet, a constant is per site, and is to be multiplied by both coverages. The adsorbate's atoms vibrate harmonically on a rigid slab, with imaginary modes and those under 50 cm⁻¹ raised to that, which understates the entropy of what is loosely bound. They leave out the layer's own vibrations and the entropy of its arrangements.", "°C": [200, 300, 400], "forward": {"rev-vdW-DF2_zero_point_change_to_the_top_eV": -0.27, "rev-vdW-DF2_prefactor_over_the_top_at_300_°C_per_s": "2.1e+12", "log10_rate_constant_per_s": {"rev-vdW-DF2": [7.6, 8.5, 9.2], "r²SCAN+rVV10": [7.0, 8.0, 8.7], "optB88-vdW": [3.3, 5.0, 6.2], "RPBE": [-7.7, -4.1, -1.6], "range": [15.3, 12.6, 10.8], "range_without_RPBE": [4.3, 3.5, 3.0]}}, "backward": {"rev-vdW-DF2_zero_point_change_to_the_top_eV": 0.01, "rev-vdW-DF2_prefactor_over_the_top_at_300_°C_per_s": "2.2e+14", "log10_rate_constant_per_s": {"rev-vdW-DF2": [-11.7, -7.1, -3.8], "r²SCAN+rVV10": [-14.6, -9.5, -5.9], "optB88-vdW": [-10.8, -6.3, -3.2], "RPBE": [-0.8, 2.0, 3.9], "range": [13.8, 11.5, 9.8], "range_without_RPBE": [3.8, 3.2, 2.7]}}, "from_the_gas": {"about": "Of an ideal gas that is trapped at every collision, and then either leaves or takes this step, on 15 sites a nm². It assumes a free way to where the path begins, which may be a ready hole in the layer, so the real chance may be orders of magnitude lower.", "collisions_per_site_and_s_at_10_Pa": [4600.0, 4200.0, 3900.0], "log10_chance_per_collision_if_the_way_in_is_free": {"rev-vdW-DF2": [0.0, 0.0, 0.0], "r²SCAN+rVV10": [0.0, 0.0, 0.0], "optB88-vdW": [0.0, 0.0, 0.0], "RPBE": [-24.1, -20.8, -18.4], "range": [24.1, 20.8, 18.4], "range_without_RPBE": [0.0, 0.0, 0.0]}}}, "in_rev-vdW-DF2": {"apart": {"Mo(PhEt)2*": "it lies clear of the slab", "Mo(cyclo[C(CHCH3)CHCHCHCHCH])(PhEt)*": "Mo to 4 Mo; C to 1 Mo (×7); H to 1 Mo; C to 2 Mo; Mo to a spectator's O", "H*": "H to 3 Mo"}, "along_the_path": {"before": {"eV_against_the_top_on_the_structures_mesh": -0.22, "parting_C24–H26_Å": 1.15, "bonded": "H to 1 Mo; C to 1 Mo (×4); C to 2 Mo"}, "top": {"eV_against_the_top_on_the_structures_mesh": 0.0, "parting_C24–H26_Å": 1.52, "bonded": "C to 1 Mo (×6); H to 1 Mo; C to 2 Mo"}, "after": {"eV_against_the_top_on_the_structures_mesh": -0.32, "parting_C24–H26_Å": 2.2, "bonded": "C to 1 Mo (×7); H to 3 Mo"}}, "at_the_top": {"bonds_to_the_slab_Å": {"C24–Mo(s)": [2.48], "H26–Mo(s)": [1.83], "C27–Mo(s)": [2.58], "C28–Mo(s)": [2.38], "C30–Mo(s)": [2.51], "C32–Mo(s)": [2.45], "C34–Mo(s)": [2.62, 2.63], "C36–Mo(s)": [2.42]}, "own_bonds_Å": {"C2–C6": 1.53, "Mo1–C9": 2.29, "C6–C9": 1.51, "Mo1–C10": 2.27, "C9–C10": 1.43, "Mo1–C12": 2.26, "C10–C12": 1.43, "Mo1–C14": 2.31, "C12–C14": 1.42, "Mo1–C16": 2.28, "C14–C16": 1.42, "Mo1–C18": 2.25, "C9–C18": 1.43, "C16–C18": 1.43, "C20–C24": 1.52, "Mo1–C27": 2.36, "C24–C27": 1.46, "Mo1–C28": 2.33, "C27–C28": 1.47, "Mo1–C30": 2.29, "C28–C30": 1.46, "Mo1–C32": 2.23, "C30–C32": 1.46, "Mo1–C34": 2.32, "C32–C34": 1.46, "Mo1–C36": 2.29, "C27–C36": 1.47, "C34–C36": 1.46}, "bader_charge_e": -0.36, "bader_charges_e": {"Mo1": 1.1, "C2": 0.03, "C6": 0.06, "C9": -0.09, "C10": -0.12, "C12": -0.12, "C14": -0.11, "C16": -0.12, "C18": -0.13, "C20": 0.03, "C24": -0.1, "C27": -0.18, "C28": -0.27, "C30": -0.25, "C32": -0.26, "C34": -0.23, "C36": -0.27}, "work_function_eV": {"the_layer_alone": 5.62, "with_it": 4.11}, "wavenumbers_cm-1": "847i 34 38 44 65 75 90 95 102 130 163 172 188 221 230 238 244 272 291 305 319 344 358 371 379 399 412 421 447 468 498 524 530 554 572 607 611 718 739 758 783 792 800 813 825 835 843 866 875 894 897 931 946 951 957 976 990 1005 1009 1040 1051 1063 1074 1087 1106 1112 1124 1163 1165 1222 1246 1264 1281 1299 1320 1340 1351 1358 1360 1367 1370 1381 1388 1421 1425 1429 1438 1442 1449 1457 1464 1675 2911 2926 2947 2957 2979 2993 3014 3020 3024 3049 3061 3075 3079 3086 3088 3090 3099 3103 3113", "to_the_nearest_spectators_Å": ["H33–O(l) 2.25", "H31–O(l) 2.33", "H29–O(l) 2.58"], "structure_Å": "Mo1 0.00 0.00 3.93; C2 -3.84 0.99 4.69; H3 -4.19 0.17 5.32; H4 -3.60 0.58 3.70; H5 -4.68 1.68 4.55; C6 -2.65 1.73 5.30; H7 -2.94 2.13 6.29; H8 -2.40 2.62 4.69; C9 -1.38 0.93 5.50; C10 -0.12 1.61 5.52; H11 -0.10 2.69 5.35; C12 1.10 0.90 5.69; H13 2.05 1.44 5.68; C14 1.07 -0.51 5.91; H15 2.00 -1.06 6.02; C16 -0.16 -1.20 5.86; H17 -0.19 -2.29 5.97; C18 -1.38 -0.49 5.64; H19 -2.32 -1.04 5.59; C20 2.04 -3.28 3.15; H21 1.21 -3.89 2.77; H22 2.94 -3.91 3.12; H23 1.83 -3.01 4.20; C24 2.25 -2.02 2.32; H25 3.17 -1.48 2.61; H26 2.93 -2.74 1.17; C27 1.13 -1.10 2.16; C28 1.40 0.35 2.09; H29 2.39 0.71 2.37; C30 0.30 1.31 2.08; H31 0.53 2.36 2.29; C32 -1.08 0.86 2.17; H33 -1.87 1.58 2.39; C34 -1.36 -0.57 2.14; H35 -2.36 -0.92 2.43; C36 -0.26 -1.54 2.25; H37 -0.50 -2.55 2.56; Mo(s) 1.91 -1.97 -0.14; Mo(s) 0.99 0.64 -0.24; Mo(s) -1.85 0.64 -0.14; Mo(s) -0.78 -1.81 -0.10; O(l) -3.53 1.68 0.87; O(l) 1.53 4.05 1.04; O(l) 4.03 2.23 1.07"}}, "notes": ["Mo(PhEt)2* is bound differently on the clean face (C to 1 Mo (×3); C to 3 Mo; C to 2 Mo), so the two faces' values are of unlike states.", "Mo(cyclo[C(CHCH3)CHCHCHCHCH])(PhEt)* is bound differently on the clean face (Mo to 4 Mo; C to 1 Mo (×8); C to 2 Mo (×4); C to 3 Mo (×2); H to 1 Mo), so the two faces' values are of unlike states.", "Some of the clean face's values are from a cell of another width."], "doubts": ["The barrier to getting through the layer from the gas has no estimate here, and may be what limits this step.", "Some of these results are doubtful; see the notes after them."], "notes_on_the_results": {"doubts": ["Mo(PhEt)2* has no bond to the surface, but a Bader charge of +0.66 e in rev-vdW-DF2. The energy of such a transfer of charge depends on the cell's area, and these functionals tend to overstate it.", "Mo(cyclo[C(CHCH3)CHCHCHCHCH])(PhEt)* has a ring that lies on the surface, and holds its Mo by only one carbon, so it's well on the way to splitting.", "Mo(cyclo[C(CHCH3)CHCHCHCHCH])(PhEt)* on the clean face has a ring that lies on the slab, and holds its Mo by only one carbon, so it's well on the way to splitting."]}, "run_times": ["a search for a fragment's layers with the learned potential PET-MAD (137 atoms): 3,365 s on 16 vCPUs (AMD EPYC).", "anneals by molecular dynamics, and relaxations with a learned potential, and not DFT (116 atoms): 121 s on one shared H100.", "relaxations with a learned potential, and not DFT (116 atoms): 2 s on one shared H100.", "rev-vdW-DF2 relaxation of a slab in our DFT code, 4 runs (116 atoms): 97 to 156 s each on 16 vCPUs (AMD EPYC).", "rev-vdW-DF2 single point on a slab in our DFT code, with a search for lower electronic states, 2 runs (116 atoms): 69 to 389 s each on 16 vCPUs (AMD EPYC).", "a search for a fragment's poses with the learned potential PET-MAD (137 atoms): 719 s on 16 vCPUs (AMD EPYC).", "a search for a step's saddles with the learned potential PET-MAD, 2 runs (137 to 153 atoms): 713 to 2,447 s each on 16 vCPUs (AMD EPYC).", "a search for a fragment's poses among spectators with the learned potential PET-MAD (153 atoms): 759 s on 16 vCPUs (AMD EPYC).", "rev-vdW-DF2 search for a saddle and its ends in our DFT code, with the learned potential PET-MAD choosing the steps (153 atoms): 9,894 s on 16 vCPUs (AMD EPYC).", "a run of our DFT code that needed more memory (116 atoms): 295 s on 16 vCPUs (AMD EPYC).", "rev-vdW-DF2 single point on a slab in our DFT code, with a search for lower electronic states, 2 runs (116 to 153 atoms): 346 to 506 s each on 32 vCPUs (AMD EPYC).", "r²SCAN+rVV10 single point on a slab in our DFT code, with a search for lower electronic states, 2 runs (116 to 153 atoms): 479 to 486 s each on 16 vCPUs (AMD EPYC).", "optB88-vdW single point on a slab in our DFT code, with a search for lower electronic states, 2 runs (116 to 153 atoms): 127 to 157 s each on 16 vCPUs (AMD EPYC).", "RPBE single point on a slab in our DFT code, with a search for lower electronic states, 2 runs (116 to 153 atoms): 114 to 157 s each on 16 vCPUs (AMD EPYC).", "rev-vdW-DF2 force constants of an adsorbate by finite differences in our DFT code, 7 runs (153 atoms): 4,098 to 17,671 s each on 16 vCPUs (AMD EPYC, Intel Xeon)."]}